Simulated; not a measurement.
{"formula": "Sr7H12Br2", "space_group": "P-6", "property": "dielectric response", "method": {"name": "r²SCAN perturbation theory, at 0 K", "program": "dft", "known_error": "In our tests against measurements, in r²SCAN, electronic permittivities of main-group and closed-shell compounds were typically 4% too high (65 crystals), and static ones under 20 were 4% off (85, mostly measured at room temperature)."}, "notes": ["The indices and the reflectance, at normal incidence, hold well below the gap and above the vibrations, and the polarisability is by Clausius and Mossotti's relation. A single permittivity is a mean over directions, and the single index and the reflectance follow from the mean electronic permittivity. The principal indices are listed lowest first, and the birefringence is their spread.", "Tensors have x along a and y in the plane of a and b, and a Born tensor is that of the atom at its site's listed position, with a row for each direction of the field. An element's sites are numbered in the structure's order.", "The listed frequencies are harmonic, at Γ and transverse, with each degenerate set given once. Stability away from Γ wasn't calculated.", "The static permittivity is for a cell that keeps its shape, so it leaves out any part from a piezoelectric strain.", "The remaining notes are on the crystal's structure and ground state.", "The gap in r²SCAN is typically 20 to 30% too narrow, by our tests."], "structure": {"cell": {"a": 10.047, "c": 4.003}, "sites": [["Sr", "1a", 0, 0, 0], ["Sr", "3j", 0.4079, 0.1001, 0], ["Sr", "3k", 0.1098, 0.7169, 0.5], ["H", "3j", 0.121, 0.2746, 0], ["H", "3j", 0.4236, 0.3622, 0], ["H", "3k", 0.0501, 0.4396, 0.5], ["H", "3k", 0.2135, 0.1088, 0.5], ["Br", "1c", "1/3", "2/3", 0], ["Br", "1f", "2/3", "1/3", 0.5]], "relaxed_in": "r²SCAN", "starting_structure": "a calculated one from the Materials Project"}, "values": {"static_permittivity": 9.52, "electronic_permittivity": 3.77, "ionic_permittivity": 5.75, "refractive_index": 1.94, "principal_refractive_indices": [1.927, 1.948, 1.948], "birefringence": 0.021, "reflectance_below_the_gap": 0.102, "electronic_polarisability_Å3_per_formula_unit": 40.1, "static_permittivity_tensor": [[9.65, 0, 0], [0, 9.65, 0], [0, 0, 9.26]], "electronic_permittivity_tensor": [[3.8, 0, 0], [0, 3.8, 0], [0, 0, 3.71]], "born_charges_e": [{"site": "Sr1", "mean": 1.98, "tensor": [[2.0, 0.08, 0], [-0.08, 2.0, 0], [0, 0, 1.96]]}, {"site": "Sr2", "mean": 2.1, "tensor": [[2.09, 0.03, 0], [0.08, 2.14, 0], [0, 0, 2.07]]}, {"site": "Sr3", "mean": 2.13, "tensor": [[2.12, -0.02, 0], [-0.02, 2.12, 0], [0, 0, 2.14]]}, {"site": "H1", "mean": -0.98, "tensor": [[-1.0, -0.04, 0], [-0.03, -1.01, 0], [0, 0, -0.94]]}, {"site": "H2", "mean": -1.02, "tensor": [[-1.06, 0, 0], [-0.01, -1.04, 0], [0, 0, -0.96]]}, {"site": "H3", "mean": -0.99, "tensor": [[-1.0, -0.02, 0], [-0.02, -1.01, 0], [0, 0, -0.98]]}, {"site": "H4", "mean": -1.03, "tensor": [[-1.04, -0.02, 0], [-0.01, -0.99, 0], [0, 0, -1.07]]}, {"site": "Br1", "mean": -1.29, "tensor": [[-1.27, -0.01, 0], [0.01, -1.27, 0], [0, 0, -1.35]]}, {"site": "Br2", "mean": -1.27, "tensor": [[-1.22, 0.02, 0], [-0.02, -1.22, 0], [0, 0, -1.35]]}], "infrared_active_frequencies_cm-1": [68, 83, 92, 92, 110, 117, 123, 127, 147, 157, 535, 552, 696, 761, 768, 815, 847, 848, 900, 914, 949, 1024], "permittivity_that_each_adds": [0.03, 0.15, 0.06, 0.45, 0.56, 0.19, 0.0, 0.14, 0.01, 0.05, 1.19, 1.08, 0.94, 0.19, 0.29, 0.05, 0.13, 0.01, 0.03, 0.1, 0.05, 0.04], "other_optical_frequencies_cm-1": [83, 88, 99, 103, 144, 155, 577, 660, 673, 742, 755, 790, 839, 846, 904, 909, 1008, 1068], "highest_polar_longitudinal_frequency_cm-1": 1064}, "ground_state": {"method": "r²SCAN", "program": "dft", "energy_above_hull_meV_per_atom": 0, "magnetic_order": "none"}, "notes_on_the_results": {"notes": ["Of the 5.75 that the ions add to the mean permittivity, 1.19 comes from the vibration at 535 cm⁻¹ (kinetic energy 99% H), 1.08 from that at 552 cm⁻¹ (99% H) and 0.94 from that at 696 cm⁻¹ (99% H). The lowest vibration that adds 0.1 or more is at 83 cm⁻¹ (55% Sr and 45% Br), and adds 0.15. The polar vibrations' mean frequency, weighted by what each adds and taken over inverse squares, is 187 cm⁻¹.", "The lowest optical vibration's kinetic energy is 91% Sr, and the highest one's 100% H."]}, "run_times": {"this_property": ["r²SCAN DFPT Γ-point phonons, permittivity and Born charges with their ground state (21 atoms, 54 k-points, further k-points of its own for the field's response): 44 s on 16 vCPUs (AMD EPYC)."]}}